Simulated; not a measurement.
{"material": "P-6m2 MoP(0001) on Pm-3m LaB₆(111)", "family": "joints between two conductors", "design": {"substrate": "LaB6", "film": "MoP", "fit": 1}, "method": "One abrupt interface between two stoichiometric slabs in vacuum, at 0 K, with the film strained to the substrate. Indices are on the axes of each space group's standard setting. Each crystal was relaxed beforehand in r²SCAN+rVV10 in VASP. The learned potential PET-MAD ranked its faces and endings, and with D3 chose the arrangement, and but for magnetic metals and some other magnets set the film's thinning and inner displacements and each slab's far face, which DFT holds as they are. r²SCAN+rVV10 in our DFT code (PAW, 480 eV, dipole correction) relaxed up to 6 Å on each side of the interface, and the same atoms of each slab alone, for up to three pairs of endings. The values are those of the pair with the highest work of separation less the cost of its two cuts, which is the potential's less what the bare slabs gain in DFT.", "check_against_measurements": {"summary": "The works were compared with published values for 30 pairs. The 6 pairs of solid elements, whose values rest on estimated surface energies, were 0.27 J/m² off (root mean square), but the 24 of a metal on a carbide, nitride or boride, mostly measured as liquid drops and then raised by 28% (the median by which the solid metals' calculated surface energies exceed their liquids' measured surface tensions), were 1.3 J/m² too high on average, and their differences hardly beat predicting none (1.15 against 1.26 J/m²). The work functions of 41 faces, nearly all of elements, were 0.31 eV off, and 0.11 eV too low on average. Works between other compounds, and the distance, are unchecked. About a fifth of the library was added after this comparison: most of its magnets, ordered alloys and semimetals, every crystal of over 24 atoms, and those with Pr, Nd or a noble gas.", "properties": {"work of separation": {"bar": "missed, with an error in a change of 1.18 J/m², against a bar of 0.45 and 1.44 for predicting no change", "least_change_taken_as_resolved": "1.45 J/m²"}, "contact potential": {"bar": "missed, with an error in a change of 0.41 eV, against a bar of 0.30 and 0.82 for predicting no change", "least_change_taken_as_resolved": "0.45 eV"}}}, "warnings": ["Nothing tests how far the two crystals would react in time, or whether this interface could be grown. Other faces, endings or oxygen contents can give very different values."], "substrate": {"formula": "LaB6", "space_group": "Pm-3m", "lattice_lengths_A": [4.148, 4.148, 4.148], "face": "(111)", "cells_in_the_ending": 1, "outer_planes_before_relaxing": "B₃, La at 0.5 Å, B₃ at 1.0 Å, B₃ at 2.4 Å", "on_the_relaxed_bare_face": "each element's outermost atom lies at a depth of 0.0 Å for B and 0.4 Å for La", "bare_work_function_eV": 3.87}, "film": {"formula": "MoP", "space_group": "P-6m2", "lattice_lengths_A": [3.229, 3.229, 3.18], "face": "(0001)", "cells_in_the_ending": 1, "outer_planes_before_relaxing": "Mo, P at 1.6 Å", "on_the_relaxed_bare_face": "each element's outermost atom lies at a depth of 0.0 Å for Mo and 1.4 Å for P", "note": "The lattice lengths are the unstrained crystal's, and the bare levels the strained film's.", "bare_work_function_eV": 4.21}, "fit": "13 cells of MoP(0001) on 4 of LaB₆(111), with [2-750] along [10-1], in 119.2 Å² and 244 atoms; the film is strained by +0.8% and +0.8% in the plane and −0.3% along its normal", "values": {"work_of_separation_J_per_m2": 3.19, "shortest_distance_across_A": 2.12, "contact_potential_eV": 0.35}, "standard_errors": {}, "definitions": {"work_of_separation_J_per_m2": "The energy to part the interface into two relaxed slabs, with the film still strained.", "shortest_distance_across_A": "The shortest distance between an atom of the substrate and one of the film.", "contact_potential_eV": "The film's work function less the substrate's, on the bare faces that join."}, "search": ["the learned potential PET-MAD, with D3's dispersion, relaxed 32 placings of 2 pairs of endings, and has a work of separation of 3.34 J/m² for this one", "LaB₆ ends, before relaxing and in one cell of its face, in B₃, La at 0.5 Å, B₃ at 1.0 Å, B₃ at 2.4 Å", "MoP ends, before relaxing and in one cell of its face, in Mo, P at 1.6 Å"], "other_endings": [], "bonding": "shortest distance across 2.12 Å (Mo–B, the film's atom first); contacts within 1.17 times their covalent radii and 0.7 Å of both atoms' shortest: Mo–B 23.5 per nm² at 2.12–2.72 Å, Mo–La 3.4 per nm² at 2.76–3.19 Å", "structure": {"cell_A": [[11.732, 0.0, 0.0], [-5.866, 10.16, 0.0], [0.0, 0.0, 38.4]], "symbols": "B B B La B B B B B B La B B B B B B La B B B B B B La B B B B B B La B B B B B B La B B B B B B La B B B B B B La B B B B B B La B B B B B B La B B B B B B La B B B B B B La B B B B B B La B B B B B B La B B B B B B La B B B B B B La B B B B B B La B B B B B B La B B B B B B La B B B B B B La B B B P Mo P Mo P Mo P Mo P Mo P Mo P Mo P Mo P Mo P Mo P Mo P Mo P Mo P Mo P Mo P Mo P Mo P Mo P Mo P Mo P Mo P Mo P Mo P Mo P Mo P Mo P Mo P Mo P Mo P Mo P Mo P Mo P Mo P Mo P Mo P Mo P Mo P Mo P Mo P Mo P Mo P Mo P Mo P Mo P Mo P Mo P Mo P Mo P Mo P Mo P Mo P Mo", "substrate_atoms": 140, "positions_from_the_learned_potential_A": [[5.06, 0.46, 7.57], [2.94, 4.15, 7.56], [0.81, 0.46, 7.56], [-0.01, 3.38, 7.97], [3.8, 1.2, 8.29], [2.93, 2.69, 8.29], [2.07, 1.2, 8.29], [2.06, 2.2, 9.77], [2.93, 0.69, 9.78], [3.8, 2.2, 9.77], [5.87, 10.15, 10.33], [0.88, 2.88, 10.75], [-0.0, 4.4, 10.75], [-0.88, 2.88, 10.75], [-0.88, 3.9, 12.19], [-0.0, 2.37, 12.19], [0.88, 3.9, 12.19], [2.93, 1.69, 12.67], [-2.06, 4.59, 13.16], [0.01, 1.01, 13.17], [2.06, 4.58, 13.19], [5.0, 0.54, 14.58], [2.94, 4.09, 14.63], [0.92, 0.52, 14.57], [0.06, 3.33, 15.25], [3.86, 1.25, 15.57], [2.98, 2.74, 15.62], [2.11, 1.23, 15.57], [2.12, 2.19, 17.08], [3.0, 0.64, 16.97], [3.86, 2.22, 17.11], [0.11, 0.01, 17.28], [0.96, 2.89, 18.1], [0.0, 4.38, 18.16], [-0.77, 2.7, 18.05], [2.13, 5.54, 7.57], [0.0, 9.23, 7.56], [-2.12, 5.54, 7.56], [-2.94, 8.46, 7.97], [0.86, 6.28, 8.29], [0.0, 7.77, 8.29], [-0.86, 6.28, 8.29], [-0.87, 7.28, 9.77], [0.0, 5.77, 9.78], [0.87, 7.28, 9.77], [8.8, 5.07, 10.33], [-2.05, 7.96, 10.75], [-2.93, 9.48, 10.75], [-3.81, 7.96, 10.75], [-3.81, 8.98, 12.19], [-2.93, 7.45, 12.19], [-2.05, 8.98, 12.19], [0.0, 6.77, 12.67], [-4.97, 9.64, 13.17], [-2.96, 6.1, 13.19], [-0.89, 9.65, 13.17], [2.03, 5.6, 14.61], [-0.03, 9.14, 14.6], [-2.07, 5.57, 14.6], [-2.96, 8.4, 15.24], [0.83, 6.26, 15.62], [-0.08, 7.76, 15.63], [-0.91, 6.23, 15.61], [-0.96, 7.19, 17.09], [-0.03, 5.7, 17.07], [0.81, 7.28, 17.05], [8.9, 4.88, 17.28], [-2.19, 7.69, 18.14], [-2.89, 9.36, 17.8], [-3.92, 8.0, 18.15], [10.93, 0.46, 7.57], [8.8, 4.15, 7.56], [6.67, 0.46, 7.56], [5.86, 3.38, 7.97], [9.66, 1.2, 8.29], [8.8, 2.69, 8.29], [7.94, 1.2, 8.29], [7.93, 2.2, 9.77], [8.8, 0.69, 9.78], [9.67, 2.2, 9.77], [0.0, 10.15, 10.33], [6.74, 2.88, 10.75], [5.86, 4.4, 10.75], [4.99, 2.88, 10.75], [4.99, 3.9, 12.19], [5.87, 2.37, 12.19], [6.75, 3.9, 12.19], [8.8, 1.69, 12.67], [3.82, 4.59, 13.19], [5.87, 1.0, 13.15], [7.9, 4.59, 13.18], [10.89, 0.48, 14.58], [8.82, 4.04, 14.56], [6.76, 0.49, 14.55], [5.86, 3.44, 15.14], [9.7, 1.11, 15.55], [8.9, 2.65, 15.48], [7.97, 1.17, 15.48], [7.95, 2.21, 16.86], [8.76, 0.7, 17.02], [9.73, 2.13, 17.0], [5.82, 0.14, 17.26], [6.77, 2.97, 17.64], [6.13, 4.41, 18.07], [5.1, 2.97, 18.16], [7.99, 5.54, 7.57], [5.87, 9.23, 7.56], [3.74, 5.54, 7.56], [2.93, 8.46, 7.97], [6.73, 6.28, 8.29], [5.87, 7.77, 8.29], [5.01, 6.28, 8.29], [5.0, 7.28, 9.77], [5.87, 5.77, 9.78], [6.73, 7.28, 9.77], [2.94, 5.07, 10.33], [3.81, 7.96, 10.75], [2.93, 9.48, 10.75], [2.05, 7.96, 10.75], [2.05, 8.98, 12.19], [2.93, 7.45, 12.19], [3.81, 8.98, 12.19], [5.87, 6.77, 12.67], [0.86, 9.63, 13.16], [2.93, 6.11, 13.19], [5.01, 9.64, 13.16], [7.89, 5.58, 14.65], [5.89, 9.13, 14.59], [3.8, 5.62, 14.64], [2.9, 8.48, 15.29], [6.69, 6.3, 15.7], [5.83, 7.81, 15.64], [4.94, 6.3, 15.71], [4.91, 7.43, 17.15], [5.79, 5.85, 17.22], [6.65, 7.35, 17.16], [2.86, 5.08, 17.34], [3.75, 8.25, 18.18], [2.56, 9.57, 18.07], [1.84, 8.07, 18.07], [-2.34, 7.19, 30.84], [-2.79, 9.01, 29.26], [-2.35, 7.19, 27.68], [-2.8, 9.02, 26.09], [-2.36, 7.21, 24.5], [-2.78, 9.04, 22.92], [-2.27, 7.2, 21.32], [-2.76, 9.03, 19.87], [6.23, 6.41, 30.84], [5.78, 8.23, 29.26], [6.23, 6.41, 27.68], [5.78, 8.24, 26.09], [6.23, 6.41, 24.51], [5.8, 8.23, 22.92], [6.21, 6.41, 21.27], [5.74, 8.12, 19.69], [8.49, 4.06, 30.84], [8.04, 5.89, 29.26], [8.48, 4.07, 27.68], [8.03, 5.89, 26.09], [8.45, 4.08, 24.5], [8.01, 5.91, 22.92], [8.39, 4.14, 21.22], [8.05, 6.2, 19.77], [3.07, 5.63, 30.84], [2.62, 7.45, 29.26], [3.07, 5.63, 27.68], [2.62, 7.45, 26.09], [3.07, 5.62, 24.52], [2.62, 7.44, 22.98], [3.07, 5.55, 21.35], [2.75, 7.4, 19.95], [5.33, 3.28, 30.84], [4.88, 5.11, 29.26], [5.32, 3.29, 27.68], [4.87, 5.11, 26.09], [5.32, 3.28, 24.5], [4.88, 5.1, 22.93], [5.23, 3.26, 21.31], [4.89, 5.05, 19.76], [7.58, 0.94, 30.84], [7.13, 2.76, 29.26], [7.58, 0.94, 27.68], [7.13, 2.77, 26.09], [7.58, 0.95, 24.49], [7.12, 2.77, 22.92], [7.66, 0.98, 21.22], [6.9, 2.81, 19.77], [-0.09, 4.85, 30.84], [-0.54, 6.67, 29.26], [-0.09, 4.85, 27.68], [-0.54, 6.67, 26.09], [-0.1, 4.84, 24.52], [-0.54, 6.69, 22.95], [-0.11, 4.91, 21.38], [-0.53, 6.65, 19.64], [2.17, 2.5, 30.84], [1.72, 4.33, 29.26], [2.17, 2.5, 27.68], [1.71, 4.33, 26.09], [2.16, 2.49, 24.51], [1.71, 4.31, 22.97], [2.15, 2.48, 21.33], [1.57, 4.26, 19.9], [4.43, 0.16, 30.84], [3.97, 1.98, 29.26], [4.42, 0.16, 27.68], [3.97, 1.98, 26.09], [4.44, 0.15, 24.49], [3.97, 1.96, 22.94], [4.55, 0.2, 21.21], [3.9, 1.99, 19.77], [0.82, 7.97, 30.84], [0.36, 9.8, 29.26], [0.81, 7.97, 27.68], [0.36, 9.8, 26.09], [0.82, 7.99, 24.52], [0.4, 9.8, 22.91], [0.83, 7.89, 21.32], [0.73, 9.62, 19.8], [-0.99, 1.72, 30.84], [-1.44, 3.54, 29.26], [-0.99, 1.72, 27.68], [-1.44, 3.55, 26.09], [-1.0, 1.74, 24.51], [-1.49, 3.58, 22.96], [10.66, 1.79, 21.35], [-1.41, 3.69, 19.91], [-4.6, 9.54, 30.84], [0.82, 1.2, 29.26], [-4.6, 9.54, 27.68], [0.81, 1.2, 26.09], [-4.59, 9.54, 24.49], [0.8, 1.2, 22.94], [-4.67, 9.57, 21.23], [0.63, 1.43, 19.83], [3.97, 8.75, 30.84], [9.39, 0.42, 29.26], [3.97, 8.76, 27.68], [9.38, 0.42, 26.09], [3.98, 8.76, 24.51], [9.39, 0.44, 22.93], [4.03, 8.75, 21.37], [9.5, 0.27, 19.78]], "relaxed_positions_A": [[5.06, 0.46, 7.57], [2.94, 4.15, 7.56], [0.81, 0.46, 7.56], [-0.01, 3.38, 7.97], [3.8, 1.2, 8.29], [2.93, 2.69, 8.29], [2.07, 1.2, 8.29], [2.06, 2.2, 9.77], [2.93, 0.69, 9.78], [3.8, 2.2, 9.77], [5.87, 10.15, 10.33], [0.88, 2.88, 10.75], [-0.0, 4.4, 10.75], [-0.88, 2.88, 10.75], [-0.88, 3.9, 12.19], [0.0, 2.37, 12.19], [0.88, 3.9, 12.19], [2.93, 1.69, 12.67], [-2.06, 4.57, 13.16], [0.0, 1.02, 13.15], [2.05, 4.57, 13.17], [5.0, 0.52, 14.59], [2.94, 4.08, 14.61], [0.91, 0.52, 14.58], [0.03, 3.37, 15.13], [3.85, 1.23, 15.57], [2.98, 2.73, 15.59], [2.09, 1.22, 15.57], [2.09, 2.22, 17.04], [2.98, 0.64, 16.97], [3.84, 2.23, 17.11], [0.08, 0.01, 17.25], [0.95, 2.91, 18.04], [-0.01, 4.35, 18.11], [-0.77, 2.74, 18.05], [2.13, 5.54, 7.57], [0.0, 9.23, 7.56], [-2.12, 5.54, 7.56], [-2.94, 8.46, 7.97], [0.86, 6.28, 8.29], [0.0, 7.77, 8.29], [-0.86, 6.28, 8.29], [-0.87, 7.28, 9.77], [0.0, 5.77, 9.78], [0.87, 7.28, 9.77], [8.8, 5.07, 10.33], [-2.05, 7.96, 10.75], [-2.93, 9.48, 10.75], [-3.81, 7.96, 10.75], [-3.81, 8.98, 12.19], [-2.93, 7.45, 12.19], [-2.05, 8.98, 12.19], [0.0, 6.77, 12.67], [-4.98, 9.65, 13.15], [-2.95, 6.09, 13.17], [-0.88, 9.65, 13.16], [2.04, 5.6, 14.61], [-0.02, 9.13, 14.6], [-2.06, 5.57, 14.59], [-2.95, 8.44, 15.11], [0.84, 6.25, 15.61], [-0.07, 7.78, 15.61], [-0.91, 6.24, 15.59], [-0.96, 7.21, 17.08], [-0.05, 5.69, 17.06], [0.82, 7.28, 17.03], [8.84, 4.95, 17.28], [-2.17, 7.75, 18.13], [-2.9, 9.34, 17.76], [-3.92, 7.98, 18.16], [10.93, 0.46, 7.57], [8.8, 4.15, 7.56], [6.67, 0.46, 7.56], [5.86, 3.38, 7.97], [9.66, 1.2, 8.29], [8.8, 2.69, 8.29], [7.94, 1.2, 8.29], [7.93, 2.2, 9.77], [8.8, 0.69, 9.78], [9.67, 2.2, 9.77], [0.0, 10.15, 10.33], [6.74, 2.88, 10.75], [5.86, 4.4, 10.75], [4.99, 2.88, 10.75], [4.99, 3.9, 12.19], [5.87, 2.37, 12.19], [6.75, 3.9, 12.19], [8.8, 1.69, 12.67], [3.81, 4.59, 13.17], [5.88, 1.01, 13.16], [7.91, 4.57, 13.16], [10.87, 0.49, 14.59], [8.81, 4.03, 14.58], [6.76, 0.49, 14.59], [5.87, 3.41, 15.1], [9.7, 1.11, 15.58], [8.87, 2.66, 15.55], [7.96, 1.13, 15.56], [7.93, 2.19, 16.94], [8.8, 0.67, 17.09], [9.75, 2.13, 17.03], [5.76, 0.09, 17.31], [6.71, 2.97, 17.65], [6.04, 4.43, 18.02], [5.06, 3.0, 18.13], [7.99, 5.54, 7.57], [5.87, 9.23, 7.56], [3.74, 5.54, 7.56], [2.93, 8.46, 7.97], [6.73, 6.28, 8.29], [5.87, 7.77, 8.29], [5.01, 6.28, 8.29], [5.0, 7.28, 9.77], [5.87, 5.77, 9.78], [6.73, 7.28, 9.77], [2.94, 5.07, 10.33], [3.81, 7.96, 10.75], [2.93, 9.48, 10.75], [2.05, 7.96, 10.75], [2.05, 8.98, 12.19], [2.93, 7.45, 12.19], [3.81, 8.98, 12.19], [5.87, 6.77, 12.67], [0.88, 9.63, 13.16], [2.93, 6.11, 13.17], [5.0, 9.65, 13.15], [7.9, 5.58, 14.62], [5.89, 9.13, 14.58], [3.82, 5.61, 14.6], [2.91, 8.48, 15.15], [6.75, 6.29, 15.63], [5.86, 7.8, 15.59], [4.98, 6.27, 15.62], [4.93, 7.35, 17.05], [5.84, 5.81, 17.1], [6.68, 7.34, 17.12], [2.89, 5.09, 17.31], [3.75, 8.0, 18.05], [2.69, 9.48, 18.11], [1.91, 8.03, 17.99], [-2.36, 7.29, 30.85], [-2.81, 9.11, 29.28], [-2.36, 7.29, 27.69], [-2.81, 9.11, 26.11], [-2.37, 7.31, 24.53], [-2.79, 9.14, 22.93], [-2.28, 7.31, 21.37], [-2.69, 9.1, 19.86], [6.22, 6.51, 30.85], [5.77, 8.33, 29.28], [6.21, 6.51, 27.69], [5.76, 8.33, 26.11], [6.21, 6.51, 24.51], [5.77, 8.34, 22.92], [6.2, 6.49, 21.3], [5.72, 8.17, 19.72], [8.47, 4.16, 30.85], [8.02, 5.98, 29.28], [8.47, 4.16, 27.69], [8.02, 5.99, 26.11], [8.44, 4.17, 24.53], [8.0, 5.99, 22.94], [8.38, 4.22, 21.25], [8.06, 6.29, 19.82], [3.06, 5.72, 30.85], [2.61, 7.55, 29.28], [3.06, 5.73, 27.69], [2.6, 7.55, 26.11], [3.06, 5.72, 24.53], [2.63, 7.53, 22.97], [3.04, 5.63, 21.34], [2.76, 7.51, 19.92], [5.32, 3.38, 30.85], [4.86, 5.2, 29.28], [5.31, 3.38, 27.69], [4.86, 5.21, 26.11], [5.3, 3.37, 24.52], [4.85, 5.19, 22.93], [5.23, 3.34, 21.31], [4.89, 5.14, 19.79], [7.57, 1.03, 30.85], [7.12, 2.86, 29.28], [7.57, 1.04, 27.69], [7.12, 2.86, 26.11], [7.56, 1.04, 24.52], [7.1, 2.87, 22.94], [7.62, 1.08, 21.31], [6.94, 2.82, 19.78], [-0.1, 4.94, 30.85], [-0.55, 6.77, 29.28], [-0.1, 4.94, 27.69], [-0.55, 6.77, 26.11], [-0.11, 4.94, 24.54], [-0.54, 6.78, 22.96], [-0.13, 5.0, 21.41], [-0.57, 6.82, 19.62], [2.16, 2.6, 30.85], [1.71, 4.42, 29.28], [2.15, 2.6, 27.69], [1.7, 4.42, 26.11], [2.15, 2.58, 24.53], [1.69, 4.41, 22.98], [2.13, 2.56, 21.35], [1.51, 4.32, 19.91], [4.41, 0.25, 30.85], [3.96, 2.08, 29.28], [4.41, 0.25, 27.69], [3.96, 2.08, 26.11], [4.42, 0.25, 24.51], [3.94, 2.05, 22.93], [4.55, 0.29, 21.25], [3.88, 2.05, 19.78], [0.8, 8.07, 30.85], [0.35, 9.89, 29.28], [0.8, 8.07, 27.69], [0.35, 9.89, 26.11], [0.82, 8.08, 24.53], [0.38, 9.88, 22.95], [0.83, 7.96, 21.37], [0.72, 9.7, 19.88], [-1.0, 1.82, 30.85], [-1.45, 3.64, 29.28], [-1.01, 1.82, 27.69], [-1.46, 3.64, 26.11], [-1.0, 1.83, 24.53], [-1.51, 3.68, 22.98], [10.67, 1.9, 21.4], [-1.42, 3.74, 19.93], [-4.61, 9.63, 30.85], [0.8, 1.29, 29.28], [-4.62, 9.63, 27.69], [0.8, 1.3, 26.11], [-4.61, 9.62, 24.51], [0.78, 1.27, 22.96], [-4.67, 9.66, 21.21], [0.61, 1.52, 19.86], [3.96, 8.85, 30.85], [9.38, 0.51, 29.28], [3.96, 8.85, 27.69], [9.37, 0.52, 26.11], [3.97, 8.86, 24.52], [9.38, 0.54, 22.95], [4.01, 8.95, 21.3], [9.36, 0.63, 19.75]], "largest_force_eV_per_A": 0.038}, "run_times": ["structure search with the learned potential PET-MAD and D3 (244 atoms): 540 s on 16 vCPUs (AMD EPYC).", "r²SCAN+rVV10 relaxation of a slab in our DFT code, 3 runs (104 to 244 atoms): 97 to 783 s each on 16 vCPUs (AMD EPYC).", "r²SCAN+rVV10 single point of a slab in our DFT code (244 atoms): 256 s on 60 vCPUs (AMD EPYC).", "r²SCAN+rVV10 single point of a slab in our DFT code, 2 runs (104 to 140 atoms): 81 to 112 s each on 16 vCPUs (AMD EPYC)."]}